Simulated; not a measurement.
{"formula": "FrPd2Cl8", "space_group": "P2/m", "property": "electric field gradients and quadrupole couplings", "method": {"name": "r²SCAN+rVV10", "program": "dft", "known_error": "In our tests on 74 crystals, 83 quadrupole couplings of various elements lay typically 10% from the measured ones, and within 25% four times in five, though small ones can be far off."}, "notes": ["The gradients are for atoms at rest. Vzz is the tensor's principal value of largest size. A coupling is the size of eQVzz/h, for the isotope's tabulated quadrupole moment Q (Stone, IAEA, INDC(NDS)-0833, 2021). A site's number counts its element's sites in the structure's order.", "We haven't compared a gradient at Fr with measurement, so the known error doesn't cover it.", "The values leave out spin–orbit coupling.", "The remaining notes are on the crystal's structure and ground state.", "Nearly all the compounds of Fr from which the hull is built are copies of like elements' compounds, so a missing competing phase is likelier than usual."], "caution": "Some of these results are doubtful; see the notes after them.", "structure": {"cell": {"a": 6.4, "b": 4.863, "c": 10.182, "beta": 93.72}, "sites": [["Fr", "1a", 0, 0, 0], ["Pd", "2n", 0.4473, 0.5, 0.6639], ["Cl", "2m", 0.468, 0, 0.6878], ["Cl", "2n", 0.1409, 0.5, 0.7682], ["Cl", "2n", 0.2536, 0.5, 0.4603], ["Cl", "2n", 0.3575, 0.5, 0.138]], "relaxed_in": "r²SCAN+rVV10", "starting_structure": "a guess, made by putting other elements into another crystal's structure, with its cell estimated from like compounds, by learned potentials and a fit to DFT's volumes"}, "values": {"sites": {"Fr": {"Vzz_1e21_V_per_m2": -3.91, "asymmetry": 0.93}, "Pd": {"Vzz_1e21_V_per_m2": null}, "Cl1": {"Vzz_1e21_V_per_m2": 37.3, "asymmetry": 0.11, "Vzz_axis": "along b (towards a neighbouring Pd)", "isotope": "35Cl", "quadrupole_coupling_size_MHz": 73.8, "highest_NQR_line_MHz": 36.9}, "Cl2": {"Vzz_1e21_V_per_m2": 29.0, "asymmetry": 0.04, "Vzz_axis": "towards a neighbouring Pd", "isotope": "35Cl", "quadrupole_coupling_size_MHz": 57.3, "highest_NQR_line_MHz": 28.7}, "Cl3": {"Vzz_1e21_V_per_m2": -22.7, "asymmetry": 0.25, "Vzz_axis": "along b", "isotope": "35Cl", "quadrupole_coupling_size_MHz": 44.9, "highest_NQR_line_MHz": 22.7}, "Cl4": {"Vzz_1e21_V_per_m2": 27.8, "asymmetry": 0.01, "Vzz_axis": "towards a neighbouring Pd", "isotope": "35Cl", "quadrupole_coupling_size_MHz": 55.0, "highest_NQR_line_MHz": 27.5}}}, "ground_state": {"method": "r²SCAN+rVV10", "program": "dft", "energy_above_hull_meV_per_atom": 75, "magnetic_order": "none"}, "notes_on_the_results": {"notes": ["In 10²¹ V/m², Vzz comes out as −0.46 (asymmetry 0.75) at Pd. That isn't given as a value, since it's what is left of large parts that cancel, on which our codes have disagreed.", "By Löwdin's projections, Cl1's p orbital along the axis of Vzz holds 1.41 electrons, and the two across it 1.96 each on average; Cl2's p orbital along the axis of Vzz holds 1.48 electrons, and the two across it 1.96 each on average; Cl4's p orbital along the axis of Vzz holds 1.51 electrons, and the two across it 1.95 each on average. These counts move charge from anions to cations, so they compare only between sites with like neighbours, and to about 0.03 electron. In our tests such counts followed large changes of a gradient, but not always those of about 10%.", "At Fr, a coarser mesh of k-points may change the gradient by up to a quarter, or by 0.04 × 10²¹ V/m² where it is small.", "Where the asymmetry is near 1, Vzz's sign and axis say little.", "The remaining notes are on the crystal's structure and ground state.", "In our runs, under 1% of the halogen-rich crystals that began from a measured structure were metals without moments. So the real crystal may distort, split its valences or take moments, and have a gap, though HSE06 seldom opened one in such a metal's own structure."]}, "run_times": {"this_property": ["r²SCAN+rVV10 single point with electric field gradients, 2 runs (11 atoms): 20 s (280 k-points) and 54 s (630 k-points) on 16 vCPUs (Intel Xeon).", "r²SCAN+rVV10 single point (11 atoms, 280 k-points): 39 s on 16 vCPUs (Intel Xeon).", "Together these used 30 vCPU-minutes."]}}